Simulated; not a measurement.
{"formula": "Tl2Au2UTe4", "space_group": "C2/m", "property": "refractive index and optical absorption", "method": {"name": "r²SCAN+rVV10 by independent particles, moved to HSE06's gap, without excitons, local fields, phonons or spin–orbit coupling", "program": "dft", "known_error": "We have no test on magnets, and in our tests on 54 other crystals with direct gaps over 1.2 eV, it missed the refractive index measured below the gap by 3% on average."}, "notes": ["Spin–orbit coupling, which is left out, splits a partly filled f shell, and may change the gap and this spectrum markedly.", "The onsets share the error of HSE06's gap. We have no test on such magnets, and in our tests on four magnetic dioxides of actinides HSE06 missed the measured gap by 0.3 eV on average.", "The remaining notes are on the crystal's structure and ground state.", "A partly filled 5f shell has several states in r²SCAN, and a calculation can end in one that is up to 0.1 eV per atom above the lowest, with another gap and another ranking of the magnetic orders.", "The ground state's moments on uranium are the spins alone, without the orbital moments that spin–orbit coupling brings. The real moments on uranium, and their order, may be quite different, or they may vanish.", "Without spin–orbit coupling, a narrow gap in r²SCAN+rVV10 of a compound of Sb, Te, Hg or Tl can be too wide as well as too narrow.", "r²SCAN+rVV10 can choose the wrong magnetic order, or give one to a crystal that really has none."], "caution": "The crystal's structure or ground state is in some doubt; see the notes after the results.", "values": {"refractive_index_at_long_wavelengths": 3.49, "electronic_permittivity": 12.2, "refractive_index_at_589_nm": 4.1, "refractive_index_at_589_nm_by_polarisation": {"at 32° from c": 3.74, "along b": 4.12, "at 53° from a": 4.43}, "birefringence_at_long_wavelengths": 0.261, "birefringence_at_589_nm": 0.685, "abbe_number": null, "onset_of_direct_absorption_at_1_per_μm_eV": 1.26, "onset_above_band_gap_eV": 0.42, "onset_of_direct_absorption_at_10_per_μm_eV": 1.75, "direct_absorption_at_589_nm_per_μm": 21, "efficiency_of_an_ideal_solar_cell_0.5_μm_thick_by_direct_absorption_percent": 19.0}, "structure": {"cell": {"a": 15.63, "b": 4.353, "c": 8.515, "beta": 110.16}, "sites": [["Tl", "4i", 0.1322, 0, 0.5822], ["Au", "4i", 0.3189, 0, 0.0062], ["U", "2a", 0, 0, 0], ["Te", "4i", 0.202, 0, 0.2136], ["Te", "4i", 0.4873, 0, 0.2507]], "relaxed_in": "r²SCAN+rVV10", "starting_structure": "a calculated one from the Alexandria database"}, "ground_state": {"method": "r²SCAN+rVV10", "program": "dft", "energy_above_hull_meV_per_atom": 12, "magnetic_order": "antiferromagnetic"}, "notes_on_the_results": {"notes": ["Every transition is moved up by 0.66 eV, which makes the least direct gap 1.07 eV, as in HSE06. The band gap in HSE06 is 0.84 eV, and without phonons nothing is absorbed between the two.", "The transition across r²SCAN+rVV10's least direct gap is forbidden or nearly so: its Kane energy 2|p|²/m is under 0.01 eV. The first transition at that point whose mean Kane energy is 1 eV or more lies 1.43 eV higher.", "Some polarisation reaches 1 per μm at 1.24 eV, and at 1.45 eV all of them do, a spread of 0.21 eV. The first polarisation lies along b and the last nearly perpendicular to the ab plane, 90° apart.", "Up to 8 eV, the mean ε₂, smoothed by 0.1 eV, has a peak of 17 at 3.7 eV.", "Light of 589 nm lies above the direct gap, so the index there is the real part of a complex one, which we haven't tested and which can change fast with the wavelength. The mean index doesn't rise from 656 nm to 486, where it is 4.20 and 3.89, so it has no Abbe number.", "Sunlight (AM1.5G) offers 52.5 mA/cm² above the band gap of 0.84 eV, of which a film 500 nm thick on a mirror, with no reflection at its front, absorbs 37.7 by direct transitions. With only the radiative loss of a perfect absorber with that gap, a film's efficiency would be 19.0%. That is as uncertain as the absorption near the edge.", "The shift exceeds the gap that it corrects, so the strength of the absorption near the edge is uncertain. Where that absorption is strong, the index is uncertain too, even at long wavelengths. In a magnet one shift for all transitions is crude, and those within an ion's own shell, which colour many such crystals, are missing. With Tl and uranium, spin–orbit coupling could lower the edge by anything from almost nothing to about 1.2 eV, and no value from this spectrum is corrected for that. If p, d or f levels of Tl, Au, uranium and Te form a band edge, spin–orbit coupling mixes them, which can brighten a weak or forbidden transition, though not one that parity forbids, and can shrink the spread between polarisations. r²SCAN+rVV10 misplaces the f levels of uranium, so the transitions from or to them are unreliable.", "The remaining notes are on the crystal's structure and ground state.", "Relaxing the crystal in its magnetic order failed or led to another order, so its structure is not its own minimum.", "The ground state's band edges weren't searched for again with spin–orbit coupling, so its gap with that may be too wide."]}, "run_times": {"this_property": ["HSE06 single point with band energies, 2 runs (18 atoms, 18 k-points, bands at 7 k-points, spin-polarised): 14 to 24 min each on 32 vCPUs.", "PBEsol+U single point, 2 runs (18 atoms, 6 k-points, spin-polarised): 43 s to 3.6 min each on 4 vCPUs (Intel Xeon).", "PBEsol+U search for the lowest filling of the orbitals (18 atoms, 6 k-points, spin-polarised, light settings): 4.7 min on 4 vCPUs (Intel Xeon).", "r²SCAN+rVV10 single point with independent-particle optics, with its SCF unconverged, 2 runs (18 atoms, 180 k-points, spin-polarised): 11 min (119 empty bands) and 13 min (1 k-point for the optics, 48 empty bands) on 16 vCPUs (Intel Xeon).", "r²SCAN+rVV10 single point with independent-particle optics, 2 runs (18 atoms, 180 k-points, spin-polarised): 10 min (1 k-point for the optics, 48 empty bands) and 76 min (119 empty bands, k·p interpolation between the k-points) on 16 vCPUs (Intel Xeon).", "Together these used 51 vCPU-hours."]}}